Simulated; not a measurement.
{"formula": "Ba3Ni2P4", "space_group": "C2/m", "property": "optical response and colour of a metal", "method": {"name": "r²SCAN", "program": "dft", "known_error": "In our tests on 21 metals, its reflectance near 633 nm missed the measured one by 4 percentage points in the median, but by 19 to 28 in copper, TiN and AuAl₂, and in an earlier test by 38 in VN."}, "notes": ["The spectrum is that of independent particles, without local fields or spin–orbit coupling. The free electrons' damping isn't calculated, but taken as 0.1 eV. The transitions between bands are smeared by 0.1 eV, and their lifetimes, which would smooth peaks and dips, are left out.", "A reflectance is a flat surface's at normal incidence, and the colour is that of its mirror reflection in daylight. They and ε are means over polarisations. The film is free-standing and has that mean ε, and the sunlight is AM1.5G. The sphere is far smaller than the wavelength, and a value for a range is a mean over photon energy.", "The lowest plasmon is taken as the first energy at which ε₁ rises through zero with an ε₂ under 2, or under 5 if that zero is sharp. The strongest peak of energy loss can lie far higher. Over 8 eV ε₁ often grazes zero, so the plasmon can be many eV wide, and another zero could have counted. Its energy hasn't been tested against measurement."], "values": {"unscreened_plasma_energy_of_free_electrons_eV": 3.22, "least_unscreened_plasma_energy_over_polarisations_eV": 1.26, "polarisation_of_plasmon_and_onset": "in the direction in which the crystal conducts best", "lowest_plasmon_eV": 11.97, "interband_onset_eV": null, "reflectance_percent": {"450 nm": 31, "550 nm": 31, "633 nm": 30, "650 nm": 31}, "permittivity_at_633_nm": {"ε1": 4.1, "ε2": 7.0}, "interband_ε2": {"0.5 eV": 23, "0.75 eV": 16, "1 eV": 11, "1.25 eV": 8.4, "1.5 eV": 7.9, "2 eV": 7.0, "3 eV": 6.9, "5 eV": 7.8}, "colour_CIELAB": {"L*": 62, "a*": -1, "b*": 0, "C*": 1}, "sunlight_absorbed_by_an_opaque_piece_percent": 59, "daylight_through_a_10_nm_film_percent": 49, "width_of_hyperbolic_range_eV": 0.0, "absorption_of_a_small_sphere_in_water_um2_per_um3": {"400 to 700 nm": 18, "700 to 1350 nm": 12}, "mean_interband_ε2_from_800_to_2500_nm": 12}, "structure": {"cell": {"a": 16.455, "b": 4.126, "c": 7.036, "beta": 115.52}, "sites": [["Ba", "2a", 0, 0, 0], ["Ba", "4i", 0.1492, 0, 0.5754], ["Ni", "4i", 0.3325, 0, 0.0452], ["P", "4i", 0.2061, 0, 0.1051], ["P", "4i", 0.4753, 0, 0.3259]], "relaxed_in": "r²SCAN", "starting_structure": "a calculated one from the Alexandria database"}, "ground_state": {"method": "r²SCAN", "program": "dft", "energy_above_hull_meV_per_atom": 108, "magnetic_order": "none"}, "notes_on_the_results": {"notes": ["The free electrons' plasma energy is 3.22 eV (4.2 along b, 3.4 at 48° from a and 1.3 at 23° from c). The plasmon is given for light polarised in the direction in which the crystal conducts best. That polarisation's ε₁ first rises through zero at 1.86 eV, but with an ε₂ of 5.0 that is too damped to count as a plasmon. The lowest zero that is sharp, or has little loss, is the plasmon at 11.97 eV.", "Up to 8 eV, the mean ε₂ of the transitions between bands has a local peak of 8.0 at 5.1 eV. For light polarised in the direction in which the crystal conducts best, the ε₂ of the transitions between bands is already over 1 at 0.3 eV, the lowest energy that is looked at, so no onset is given. A clear window, in which it stays under 1 just above the plasmon, is looked for only where the plasmon lies under 5 eV.", "At 633 nm, depending on the polarisation, the reflectance runs from 25 to 33%, a contrast of 8 points.", "The absorption of a small sphere of it in water has no strong, clear peak between 0.5 and 5 eV, but rises to 48 μm² per μm³ by 5 eV. The sphere's plasmon needs ε₁ near −3.5 and a small ε₂.", "From 0.3 eV, the lowest energy that is looked at, to 1.86 eV, ε₁ is negative for one polarisation and positive for another, and that is the widest of several such stretches. But to count as hyperbolic it has to be larger in size than ε₂ in both, and no such range is 0.05 eV wide. Within that stretch it comes nearest at 0.97 eV, where ε is −12 + 12i along b and 7.2 + 7.2i at 22° from c."]}, "run_times": {"this_property": ["r²SCAN single point with independent-particle optics (9 atoms, 288 k-points, 144-point k-mesh for the optics, 131 bands, k·p interpolation between the k-points): 1.7 min on 4 vCPUs (Intel Xeon)."]}}